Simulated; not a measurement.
{"formula": "Ca3Ir4Al7", "space_group": "C2/m", "property": "electric field gradients and quadrupole couplings", "method": {"name": "r²SCAN", "program": "dft", "known_error": "These runs use's own PAW data, which differ from the ground state's."}, "notes": ["The gradients are for atoms at rest. Vzz is the tensor's principal value of largest size. A coupling is the size of eQVzz/h, for the isotope's tabulated quadrupole moment Q (Stone, IAEA, INDC(NDS)-0833, 2021). A site's number counts its element's sites in the structure's order.", "Spin–orbit coupling is left out, which can move the gradients at and beside Ir. In our tests it moved some heavy elements' by next to nothing, and Bi's in Bi₂Se₃ by over half."], "values": {"sites": {"Ca1": {"Vzz_1e21_V_per_m2": 1.73, "asymmetry": 0.6, "isotope": "43Ca", "quadrupole_coupling_size_MHz": 1.71, "highest_NQR_line_MHz": 0.352}, "Ca2": {"Vzz_1e21_V_per_m2": 3.81, "asymmetry": 0.24, "isotope": "43Ca", "quadrupole_coupling_size_MHz": 3.75, "highest_NQR_line_MHz": 0.8}, "Ir1": {"Vzz_1e21_V_per_m2": 22.5, "asymmetry": 0.53, "Vzz_axis": "at 74° to its shortest bond (to Al)", "isotope": "191Ir", "quadrupole_coupling_size_MHz": 444, "highest_NQR_line_MHz": 232}, "Ir2": {"Vzz_1e21_V_per_m2": -13.5, "asymmetry": 0.17, "Vzz_axis": "at 25° to its shortest bond (to Al)", "isotope": "191Ir", "quadrupole_coupling_size_MHz": 266, "highest_NQR_line_MHz": 134}, "Al1": {"Vzz_1e21_V_per_m2": -5.45, "asymmetry": 0.18, "isotope": "27Al", "quadrupole_coupling_size_MHz": 19.3, "highest_NQR_line_MHz": 5.76}, "Al2": {"Vzz_1e21_V_per_m2": 3.16, "asymmetry": 0.21, "isotope": "27Al", "quadrupole_coupling_size_MHz": 11.2, "highest_NQR_line_MHz": 3.34}, "Al3": {"Vzz_1e21_V_per_m2": -1.0, "asymmetry": 0.8, "isotope": "27Al", "quadrupole_coupling_size_MHz": 3.56, "highest_NQR_line_MHz": 0.973}, "Al4": {"Vzz_1e21_V_per_m2": 3.87, "asymmetry": 0.5, "isotope": "27Al", "quadrupole_coupling_size_MHz": 13.7, "highest_NQR_line_MHz": 3.94}}}, "structure": {"cell": {"a": 15.476, "b": 4.23, "c": 9.522, "beta": 125.02}, "sites": [["Ca", "2a", 0, 0, 0], ["Ca", "4i", 0.3084, 0, 0.3006], ["Ir", "4i", 0.1075, 0, 0.819], ["Ir", "4i", 0.3345, 0, 0.7151], ["Al", "2c", 0, 0, 0.5], ["Al", "4i", 0.1621, 0, 0.4199], ["Al", "4i", 0.3114, 0, 0.9744], ["Al", "4i", 0.4959, 0, 0.7207]], "relaxed_in": "r²SCAN", "starting_structure": "a calculated one from the Alexandria database"}, "ground_state": {"method": "r²SCAN", "program": "dft", "energy_above_hull_meV_per_atom": 113, "magnetic_order": "none"}, "notes_on_the_results": {"notes": ["By Löwdin's projections in the DFT code, Ir1's d orbitals hold 8.27 electrons, and dxy + dx²−y² − (dxz + dyz)/2 − dz² is −0.15, with z along the axis of Vzz; Ir2's d orbitals hold 8.29 electrons, and dxy + dx²−y² − (dxz + dyz)/2 − dz² is +0.07, with z along the axis of Vzz. These counts move charge from anions to cations, so they compare only between sites with like neighbours, and to about 0.03 electron. A positive imbalance makes Vzz more positive, but uneven p orbitals, which aren't counted, often outweigh it.", "The gradient at Ir1 and Ir2 is less sure than the known error says.", "At Ca1, Ca2, Al1, Al2, Al3 and Al4, a coarser mesh of k-points may change the gradient by up to a quarter, or by 0.04 × 10²¹ V/m² where it is small."]}, "run_times": {"this_property": ["r²SCAN single point with electric field gradients (14 atoms, 800 k-points): 3.8 min on 4 vCPUs (Intel Xeon).", "r²SCAN single point with electric field gradients on a coarser k-mesh as a check (14 atoms, 400 k-points): 66 s on 4 vCPUs (Intel Xeon).", "r²SCAN single point (14 atoms, 400 k-points): 12 s on 16 vCPUs (AMD EPYC).", "Together these used 23 vCPU-minutes."]}}